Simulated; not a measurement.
{"formula": "RbKRhF6", "space_group": "P3m1", "property": "refractive index and optical absorption", "method": {"name": "r²SCAN by independent particles, moved to HSE06's gap, without excitons, local fields, phonons or spin–orbit coupling", "program": "dft", "known_error": "We have no test on magnets, and in our tests on 54 other crystals with direct gaps over 1.2 eV, it missed the refractive index measured below the gap by 3% on average."}, "notes": ["The onsets share the error of HSE06's gap. In our one test on a magnet of a 4d or 5d metal HSE06's gap was about 2 eV wider than the measured one, and in 44 magnetic insulators of 3d metals it missed by 0.7 eV on average.", "The remaining notes are on the crystal's structure and ground state.", "r²SCAN can choose the wrong magnetic order, or give one to a crystal that really has none."], "caution": "Some of these results are doubtful; see the notes after them.", "structure": {"cell": {"a": 5.824, "c": 4.701}, "sites": [["Rb", "1a", 0, 0, 0], ["K", "1b", "1/3", "2/3", 0.4254], ["Rh", "1c", "2/3", "1/3", 0.7118], ["F", "3d", 0.5071, 0.4929, 0.9359], ["F", "3d", 0.8246, 0.1754, 0.4844]], "relaxed_in": "r²SCAN", "starting_structure": "a calculated one from the Alexandria database"}, "values": {"refractive_index_at_long_wavelengths": 1.62, "electronic_permittivity": 2.63, "refractive_index_at_589_nm": 1.68, "refractive_index_at_589_nm_by_polarisation": {"across c": 1.7, "along c": 1.62}, "birefringence_at_long_wavelengths": 0.039, "birefringence_at_589_nm": 0.079, "abbe_number": null, "onset_of_direct_absorption_at_1_per_μm_eV": 2.38, "onset_above_band_gap_eV": 0.09, "onset_of_direct_absorption_at_10_per_μm_eV": 3.47, "direct_absorption_at_589_nm_per_μm": 0, "efficiency_of_an_ideal_solar_cell_0.5_μm_thick_by_direct_absorption_percent": 5.0}, "ground_state": {"method": "r²SCAN", "program": "dft", "energy_above_hull_meV_per_atom": 4, "magnetic_order": "antiferromagnetic"}, "notes_on_the_results": {"notes": ["Every transition is moved up by 1.83 eV, which makes the least direct gap 2.38 eV, as in HSE06. The band gap in HSE06 is 2.29 eV, and without phonons nothing is absorbed between the two.", "The transition across r²SCAN's least direct gap is forbidden or nearly so: its Kane energy 2|p|²/m is under 0.01 eV. No transition at that point up to 3.0 eV higher has a mean Kane energy of 1 eV.", "Some polarisation reaches 1 per μm at 2.38 eV, and each has done so by 3.43 eV. But they don't all reach it at once until 4.71 eV. By axis, it is first reached at 2.38 eV across c and 3.42 eV along c.", "Up to 9 eV, the mean ε₂, smoothed by 0.1 eV, has 6 peaks, of which the lowest in energy and the most prominent are 0.49 at 2.5 eV, 2.3 at 5.1 eV, 4.1 at 7.9 eV and 7.4 at 8.9 eV.", "The mean index doesn't rise from 656 nm to 486, where it is 1.66 and 1.42, so it has no Abbe number.", "Sunlight (AM1.5G) offers 9.1 mA/cm² above the band gap of 2.29 eV, of which a film 500 nm thick on a mirror, with no reflection at its front, absorbs 2.8 by direct transitions. With only the radiative loss of a perfect absorber with that gap, a film's efficiency would be 5.0%. That is as uncertain as the absorption near the edge.", "The shift exceeds the gap that it corrects, so the strength of the absorption near the edge is uncertain. Where that absorption is strong, the index is uncertain too, even at long wavelengths. In a magnet one shift for all transitions is crude, and those within an ion's own shell, which colour many such crystals, are missing.", "The remaining notes are on the crystal's structure and ground state.", "Without a U, the gap in r²SCAN of a compound with moments on an open d shell can be several times too narrow.", "The ground state leaves out spin–orbit coupling, which is strong on Rh, and can change or remove the moments, and with them the order and any gap."]}, "run_times": {"this_property": ["HSE06 single point with band energies (18 atoms, 36 k-points, bands at 3 k-points, spin-polarised): 83 s on 16 vCPUs (AMD EPYC).", "r²SCAN single point with independent-particle optics (18 atoms, 192 k-points, 145 bands, k·p interpolation between the k-points, spin-polarised): 39 s on 16 vCPUs (Intel Xeon).", "r²SCAN single point with independent-particle optics (18 atoms, 192 k-points, 1 k-point for the optics, 34 empty bands, spin-polarised): 20 s on 16 vCPUs (Intel Xeon).", "Together these used 38 vCPU-minutes."]}}